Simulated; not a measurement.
{"formula": "Ga4SiO8", "space_group": "C2/m", "property": "point defect", "of": {"defect": "interstitial Si"}, "method": {"name": "r²SCAN supercell at one k-point, searched from several starting structures in PBEsol, corrected for its size, and set against HSE06's band edges", "program": "VASP 6.6.1, with our DFT code for the band edges and the permittivity, and pydefect 0.10.1 for the correction"}, "notes": ["Charges from +4 to −2 were calculated, in a supercell of 78 atoms whose images lie 9.6 Å apart. There, at one mean-value k-point, away from Γ, VASP relaxed 22 defect structures with PBEsol, and then, with r²SCAN, the best at each charge that the defect held. A relaxation stops, often at its first step in the second functional, once it is predicted to gain under 4 meV more in the first or 8 meV in the second, and that gain is counted. One that runs out of steps may have up to 50 meV left. The size correction (after Kumagai and Oba) uses a static permittivity of 8.8 to 12.5 by axis.", "The remaining notes are on the crystal's structure and ground state.", "The gap in r²SCAN is typically 20 to 30% too narrow, by our tests."], "caution": "Some of these results are doubtful; see the notes after them.", "values": {"host_band_gap_eV": 4.59, "stable_charges": [4, 2, 1, 0, -1], "transition_levels": [{"charges": "+4/+2", "above_valence_band_eV": 3.05, "below_conduction_band_eV": 1.54}, {"charges": "+2/+1", "above_valence_band_eV": 3.38, "below_conduction_band_eV": 1.21}, {"charges": "+1/0", "above_valence_band_eV": 3.58, "below_conduction_band_eV": 1.02}, {"charges": "0/-1", "above_valence_band_eV": 4.59, "below_conduction_band_eV": 0.01}], "formation_energy_with_fermi_level_at_valence_band_top_eV": {"+4": -7.68, "+3": -4.34, "+2": -1.58, "+1": 1.8, "0": 5.38, "-1": 9.97}, "formation_energy_with_fermi_level_in_mid_gap_eV": 1.5, "growth_for_these_energies": {"favours_the_defect": "most", "chemical_potentials_from_elements_at_0_K_eV": {"Si": -2.35}, "in_equilibrium_with": ["the phases into which the crystal would decompose, in its place", "solid Ga₂O₃ from the Materials Project", "solid SiO₂ from the Materials Project", "solid GaO from our own calculations"]}, "opposite_growth": {"chemical_potentials_from_elements_at_0_K_eV": {"Si": -6.86}, "in_equilibrium_with": ["the phases into which the crystal would decompose, in its place", "O₂ gas at 1000 K and 1 bar", "solid SiO₂ from the Materials Project"], "adds_to_formation_energy_eV": 4.52}, "unpaired_electrons": {"+4": 0, "+2": 0, "+1": 1, "0": 0, "-1": 1}, "capture_of_a_carrier": {"charge_before": 2, "captures": "hole", "zero_phonon_line_eV": 2.76, "relaxation_energy_eV": 1.12, "mean_phonon_energy_meV": 52, "huang_rhys_factor": 21.5, "classical_barrier_to_nonradiative_capture_eV": 0.61, "emission_peak_if_radiative_eV": 1.64, "emission_width_at_300_K_eV": 0.65}}, "structure": {"cell": {"a": 12.291, "b": 2.942, "c": 9.311, "beta": 126.2}, "sites": [["Ga", "4i", 0.2435, 0, 0.6434], ["Ga", "4i", 0.461, 0, 0.2774], ["Si", "2a", 0, 0, 0], ["O", "4i", 0.1156, 0, 0.7031], ["O", "4i", 0.1523, 0, 0.2066], ["O", "4i", 0.3544, 0, 0.5367], ["O", "4i", 0.4447, 0, 0.0681]], "relaxed_in": "r²SCAN", "starting_structure": "a calculated one from the Alexandria database"}, "ground_state": {"method": "r²SCAN", "program": "our DFT code", "energy_above_hull_meV_per_atom": 65, "magnetic_order": "none"}, "notes_on_the_results": {"notes": ["Aligned by the mean electrostatic potential, HSE06's valence-band top lies 0.88 eV below r²SCAN's, and its conduction-band bottom 0.33 eV above r²SCAN's, whose gap is 3.38 eV with the supercell's settings. Unless it is said below, a deep level stays put while those edges move, so its depth changes by that edge's shift.", "The level (+4/+2) takes more than one electron at once (negative U), and there the charge +3 lies 0.29 eV higher.", "At a charge of +2, it has 6 O at 1.72 to 2.00 Å, and 2 Ga atoms have moved 1.7 Å away from it. At a charge of +1, with one unpaired electron and 60% of the atoms' spin on two Ga, it has 5 O at 1.67 to 2.01 Å, and 2 Ga atoms have moved 1.7 to 1.9 Å away from it. At a charge of +4, it has 4 O at 1.64 to 1.71 Å, and 2 Ga atoms have moved 1.8 to 1.9 Å away from it. At a charge of 0, it has 3 O at 1.62 to 1.70 Å, and one O atom has moved 3.0 Å off its site. At a charge of −1, with one unpaired electron and 44% of the atoms' spin on two Ga and one Si, it has 3 O at 1.65 to 1.72 Å, and one O atom has moved 3.2 Å off its site.", "These energies put the crystal 65 meV per atom above its competing phases of other formulas, so it is taken as level with them, which narrows the chemical potentials' range or fixes them. From its element at 0 K, whatever else that would form, it costs 2.35 eV less.", "At a charge of +2 the defect can capture a hole from the valence-band top, which frees 2.76 eV. The atoms then move, by 3.5 amu^½ Å in mass-weighted distance, and give 1.12 eV to phonons, so the emission peaks at 1.64 eV. Of that relaxation, 0.26 eV is the correction for the cell's size, mostly for the ions' polarisation beyond it. The motion and its forces are only those within the cell. By the forces that set off that motion, the phonons' mean energy is 52 meV, and so the Huang–Rhys factor is 22. That makes the band 0.57 eV wide at half its height in the cold, and 0.65 eV at 300 K. The two states' parabolas cross 0.61 eV up, which is the classical barrier to capture without light. Any error in HSE06's gap passes into these energies. This capture is at the level (+3/+2), 2.76 eV above the valence-band top and 1.83 eV below the conduction-band bottom. That isn't among the levels above, since the state at a charge of +3 misses being stable by 0.29 eV where it comes nearest. In that state, with one unpaired electron and 49% of the atoms' spin on two Ga, it has 6 O at 1.74 to 2.01 Å, and 2 Ga atoms have moved 1.6 to 1.7 Å away from it. Stiff modes rule the phonons' mean energy, so the Huang–Rhys factor is a lower bound. The hole is taken from its band's edge, though by this method it first traps itself in this crystal, by 0.70 eV, which would lower the zero-phonon line by as much. In our tests in GaN, this method's emission peaks were 0.15 to 0.9 eV too low.", "With the Fermi level at the valence-band top, the formation energy is 15.65 eV at a charge of −2. By these runs that charge is never stable, and in a larger cell the defect may not keep it.", "O₂ is taken as no richer than at 1000 K and 1 bar, and all else is at 0 K. With the Fermi level less than 1.92 eV above the valence-band top its energy is below zero, so it would form until it had pushed the Fermi level back. No growth is in equilibrium with so unstable a crystal. Its own atoms' chemical potentials are on average 0.07 eV higher than those that are used, and one element's may be many times that, which would shift the formation energies, but not the levels.", "The size correction reaches 3.4 eV, so the energy at a charge of +4 and +3 is less sure. The level (0/−1) lies inside r²SCAN's own conduction band, and would leave the gap if it moved with that edge to HSE06's. The level (0/−1) lies so near the conduction-band bottom that the charge −1 may not be stable. The charge +1 is stable by only 0.10 eV, which is within this method's error, so it may not be stable at all. Each charge's spin was chosen at a k-point that splits degenerate levels, and in PBEsol unless another came close there, so a higher one may be the true one. Only its likeliest places were calculated, so a lower one may have been missed. Only the nearest neighbours are listed, so longer bonds may be left out. HSE06 often makes so wide a gap too narrow, by a few tenths of an eV or, in the widest, by over 2 eV, so levels may lie further from one edge or both than is given, and one just inside the true gap may be missed. The edges' error also passes into the formation energies of charged states, and of those with a shallow or localised carrier."], "on_the_method": {"known_error": "This sort of defect wasn't checked systematically, but donors' levels deeper than 0.1 eV were 0.4 eV from measured ones on average, and anion vacancies' 0.6 eV; formation energies were 0.5 eV off for Schottky and Frenkel pairs, nearly all in halides, and a like calculation of neutral oxygen vacancies was 0.8 eV off."}}, "run_times": {"this_property": ["Our DFT code, r²SCAN single point (13 atoms, 81 k-points): 6 s on 4 vCPUs (AMD EPYC).", "Our DFT code, HSE06 single point with band energies (13 atoms, 48 k-points, bands at 1 k-point): 34 s on 16 vCPUs (AMD EPYC).", "Our DFT code, r²SCAN single point with band energies (13 atoms, 144 k-points, bands at 4 k-points): 9 s on 4 vCPUs (AMD EPYC).", "Our DFT code, r²SCAN DFPT Γ-point phonons, permittivity and Born charges with their ground state (13 atoms, 81 k-points, further k-points of its own for the field's response): 24 s on 16 vCPUs (AMD EPYC).", "pydefect, finite-size charge corrections, 28 runs: 2 to 3 s each on 4 vCPUs (AMD EPYC), summing to 69 s.", "Its runs, timed or not, include those on the perfect crystal, and any on an element, but not those behind its hull of competing phases."]}}